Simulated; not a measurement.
{"conductor": "Cu (fcc)", "boundary": "Σ11 (113)[1-10] symmetric tilt boundary", "disorientation_deg": 50.5, "guest": "S", "series": ["The resistance that guests add to the Σ11 (113)[1-10] symmetric tilt boundary of Cu (fcc)", "The resistance that S adds to conductors' grain boundaries"], "method": "Landauer transmission at zero bias between two semi-infinite perfect crystals, from plane-wave PAW DFT in our DFT code, in r²SCAN, PBEsol and LAK (the meta-GGA of Lebeda, Aschebrock and Kümmel), all on one structure. The junction's potential comes from a slab of 90 atoms, with about 15 Å or more of each crystal, k-points that span 38 Å or more, a Gaussian smearing of 0.1 eV and no search for lower electronic states. Each crystal's potential comes from a bulk run of its own. The plane waves fade out smoothly around 450 eV in r²SCAN, 360 eV in PBEsol and 570 eV in LAK. The conductance per area, G, is averaged over the electrons' energies at 300 K, with the atoms at rest, and is summed over 578 inequivalent k-points in r²SCAN, which the program refined. With G₁ and G₂ the perfect crystals' ballistic conductances, the specific resistance is 1/G − (1/G₁ + 1/G₂)/2, a formula that takes the arriving electrons' directions to be randomised. 1 fΩ m² is 10⁻¹⁵ Ω m². Those sizes and methods are of the cell with 4.72 guests per nm². The clean boundary has the same cutoffs, in its own repeat.", "structure_found_by": "The clean boundary is flat, ordered and at 0 K. 2,376 trials on interatomic potentials, ranked by the learned potential PET-MAD, proposed its forms. r²SCAN relaxed the best in a periodic bicrystal, whose boundaries are about 12 Å apart, and this is the lowest that ended soundly, or the simplest that ties with it. It was then set between two perfect crystals at r²SCAN's lattice, which were held at the offset of that bicrystal's grains, and r²SCAN relaxed the 18 Å between them again, in a slab with about 7 Å or more of each. At 1.18 guests per nm², a learned potential proposed the guest's sites, r²SCAN relaxed 6 of them, and the lowest sound one was taken. Each denser cell starts from that site in a smaller repeat, with no new search, so it needn't be the lowest form at its coverage, and whether it would form wasn't calculated. Every cell was relaxed as a bicrystal with guests at one of its two boundaries, whose grains could part and slide, and then between perfect crystals as the clean one was. The guests are an ordered array, and not a random one. The dilute guest had no moment over 0.1 μB, so no cell has spin.", "tests": "On 15 ordered grain boundaries in 11 conductors, 25 Å of each crystal in the slab changed the resistance by at most 0.5%. Relaxing a region about 10 Å thicker around each of those boundaries changed its resistance by at most 2%. As a second code, SIESTA with TBtrans repeated 200 of our smaller ordered boundaries in PBEsol, on the same structures and by the same formula. Of those, 95 had a guest, and 183 were drawn at random. It gave no result on 2 more. Our DFT code's whole resistance differed from SIESTA's by a median 1.3%, and by at most 20%. In seven null tests, in which the guest was the host's own atom in a shaken supercell, the resistance came within 1.5% of the clean boundary's, and our margin for a real change is twice that. Without the refined run, what the guests add in the main method moved by a median 0.2% of the clean boundary's resistance, and by at most 3%, in 51 cells of 19 cases. A null test at copper's coherent twin was then 3.6% off, so without that run the margin is 7% at a boundary that reflects under a tenth.", "lab_check": "We found no usable measurement of what a known amount of an impurity adds to a boundary's resistance. On elemental metals' clean boundaries this method missed its lab check, as in earlier studies, since real polycrystals resisted up to several times as much.", "the_dilute_site": {"about": "In r²SCAN, PBEsol and RPBE, on r²SCAN's structures, scaled to each method's lattice, at a fixed length and at 0 K. A negative energy favours the boundary over the guest's lowest site in the bulk. In 20 tests, twice the area moved such an energy by about 0.04 eV on average (3 to 6% of the mean size), and by 0.2 eV at most. The lab check above isn't of these energies.", "sort": "in place of Cu", "distance_from_the_boundary's_plane_A": 1.27, "segregation_energy_eV": {"r²SCAN": -0.38, "PBEsol": -0.35, "RPBE": -0.3}}, "by_coverage": [{"guests_per_nm2": 1.18, "guests'_spacing_along_their_rows_and_between_those_A": [9.8, 8.7], "doubts": ["Some of these results are doubtful; see the notes after them."], "results": {"r²SCAN": {"specific_resistance_fOhm_m2": 0.244, "conductance_per_fOhm_m2": 0.889, "perfect_crystal's_ballistic_conductance_per_fOhm_m2": 1.14, "percent_of_channels_reflected": 21.7, "program's_estimate_of_the_k_sum's_error_in_the_conductance_percent": 0.8}, "PBEsol": {"specific_resistance_fOhm_m2": 0.236, "conductance_per_fOhm_m2": 0.8962, "perfect_crystal's_ballistic_conductance_per_fOhm_m2": 1.14, "percent_of_channels_reflected": 21.2, "program's_estimate_of_the_k_sum's_error_in_the_conductance_percent": 0.7}, "LAK": {"specific_resistance_fOhm_m2": 0.251, "conductance_per_fOhm_m2": 0.8811, "perfect_crystal's_ballistic_conductance_per_fOhm_m2": 1.13, "percent_of_channels_reflected": 22.1, "program's_estimate_of_the_k_sum's_error_in_the_conductance_percent": 0.7}}, "clean_boundary's_specific_resistance_fOhm_m2": {"r²SCAN": 0.065, "PBEsol": 0.0651, "LAK": 0.067}, "added_resistance_fOhm_m2": {"r²SCAN": 0.179, "PBEsol": 0.171, "LAK": 0.184}, "added_as_percent_of_the_clean": {"r²SCAN": 275, "PBEsol": 263, "LAK": 274}, "agreement": "All 3 methods with a value have it raise the resistance, by 263% to 275%.", "in_r²SCAN": {"guest's_neighbours_within_1.25_times_its_shortest_bonds_A": {"Cu": [2.38, 2.43, 2.43, 2.5, 2.5, 2.56, 2.57, 2.57, 2.57, 2.79, 2.79]}, "widening_over_the_clean_boundary_A": 0.03, "grains'_slide_from_the_start_A": 0.01, "largest_change_in_a_distance_under_3.5_A_from_the_start_A": 0.02, "guest's_Bader_charge_e": -0.76}, "notes_on_the_results": {"doubts": ["In r²SCAN and PBEsol and LAK this cell or the clean one lacks the second, refined self-consistent run, so their difference is less sure."]}}, {"guests_per_nm2": 3.14, "guests'_spacing_along_their_rows_and_between_those_A": [5.7, 5.6], "doubts": ["Some of these results are doubtful; see the notes after them."], "results": {"r²SCAN": {"specific_resistance_fOhm_m2": 0.481, "conductance_per_fOhm_m2": 0.733, "perfect_crystal's_ballistic_conductance_per_fOhm_m2": 1.13, "percent_of_channels_reflected": 35.2, "program's_estimate_of_the_k_sum's_error_in_the_conductance_percent": 0.5}, "PBEsol": {"specific_resistance_fOhm_m2": 0.457, "conductance_per_fOhm_m2": 0.7473, "perfect_crystal's_ballistic_conductance_per_fOhm_m2": 1.13, "percent_of_channels_reflected": 34.1, "program's_estimate_of_the_k_sum's_error_in_the_conductance_percent": 0.5}, "LAK": {"specific_resistance_fOhm_m2": 0.501, "conductance_per_fOhm_m2": 0.7216, "perfect_crystal's_ballistic_conductance_per_fOhm_m2": 1.13, "percent_of_channels_reflected": 36.1, "program's_estimate_of_the_k_sum's_error_in_the_conductance_percent": 0.5}}, "clean_boundary's_specific_resistance_fOhm_m2": {"r²SCAN": 0.065, "PBEsol": 0.0651, "LAK": 0.067}, "added_resistance_fOhm_m2": {"r²SCAN": 0.416, "PBEsol": 0.392, "LAK": 0.434}, "added_as_percent_of_the_clean": {"r²SCAN": 639, "PBEsol": 602, "LAK": 647}, "agreement": "All 3 methods with a value have it raise the resistance, by 602% to 647%.", "in_r²SCAN": {"guest's_neighbours_within_1.25_times_its_shortest_bonds_A": {"Cu": [2.39, 2.48, 2.48, 2.48, 2.5, 2.5, 2.55, 2.56, 2.67, 2.67, 2.67]}, "widening_over_the_clean_boundary_A": 0.02, "grains'_slide_from_the_start_A": 0.0, "largest_change_in_a_distance_under_3.5_A_from_the_start_A": 0.17, "guest's_Bader_charge_e": -0.76}, "notes_on_the_results": {"doubts": ["In r²SCAN and PBEsol and LAK this cell or the clean one lacks the second, refined self-consistent run, so their difference is less sure."]}}, {"guests_per_nm2": 4.72, "guests'_spacing_along_their_rows_and_between_those_A": [4.4, 4.8], "doubts": ["Some of these results are doubtful; see the notes after them."], "results": {"r²SCAN": {"specific_resistance_fOhm_m2": 0.741, "conductance_per_fOhm_m2": 0.6166, "perfect_crystal's_ballistic_conductance_per_fOhm_m2": 1.13, "percent_of_channels_reflected": 45.7, "program's_estimate_of_the_k_sum's_error_in_the_conductance_percent": 0.6}, "PBEsol": {"specific_resistance_fOhm_m2": 0.689, "conductance_per_fOhm_m2": 0.6377, "perfect_crystal's_ballistic_conductance_per_fOhm_m2": 1.14, "percent_of_channels_reflected": 43.9, "program's_estimate_of_the_k_sum's_error_in_the_conductance_percent": 0.6}, "LAK": {"specific_resistance_fOhm_m2": 0.785, "conductance_per_fOhm_m2": 0.5996, "perfect_crystal's_ballistic_conductance_per_fOhm_m2": 1.13, "percent_of_channels_reflected": 47.1, "program's_estimate_of_the_k_sum's_error_in_the_conductance_percent": 0.6}}, "clean_boundary's_specific_resistance_fOhm_m2": {"r²SCAN": 0.065, "PBEsol": 0.0651, "LAK": 0.067}, "added_resistance_fOhm_m2": {"r²SCAN": 0.676, "PBEsol": 0.624, "LAK": 0.718}, "added_as_percent_of_the_clean": {"r²SCAN": 1039, "PBEsol": 958, "LAK": 1071}, "agreement": "All 3 methods with a value have it raise the resistance, by 958% to 1071%.", "in_r²SCAN": {"guest's_neighbours_within_1.25_times_its_shortest_bonds_A": {"Cu": [2.37, 2.4, 2.41, 2.46, 2.51, 2.57, 2.57, 2.57, 2.66, 2.79, 2.81]}, "widening_over_the_clean_boundary_A": 0.05, "grains'_slide_from_the_start_A": 0.03, "largest_change_in_a_distance_under_3.5_A_from_the_start_A": 0.1, "guest's_Bader_charge_e": -0.73}, "notes_on_the_results": {"doubts": ["In r²SCAN and PBEsol and LAK this cell or the clean one lacks the second, refined self-consistent run, so their difference is less sure."]}}], "the_boundary": {"about": "In r²SCAN, for the clean boundary in the periodic bicrystal. A bond joins atoms within 3.05 Å. An atom is disturbed if its neighbours lie, as a root mean square, over a tenth of the shortest bond from their places in either grain.", "lattice_constants_A": [3.576, 3.576, 3.576], "energy_J_m2": 0.348, "excess_volume_A3_per_A2": 0.14, "repeat's_area_A2": 10.6, "the_boundary's_plane_is": "a mirror", "disturbed_atoms_per_nm2": 28.3, "net_bonds_missing_per_nm2": 9.4, "shortest_distances_A": {"bicrystal": {"Cu–Cu": 2.39}, "bulk": {"Cu–Cu": 2.53}}}, "structure_at_4.72_guests_per_nm2": {"guest's_place_among_the_atoms_between_counted_from_0": 14, "repeat_in_the_plane_A": [[5.0567, 0.0, 0.0], [-1.2642, 4.1928, 0.0]], "lower_crystal": {"fills_the_heights_below_A": 2.758, "vectors_A": [[-2.5284, 0.0, 0.0], [1.2642, -4.1928, 0.0], [1.2642, -1.9058, 1.0781]], "atoms_A": [["Cu", 4.431, 0.963, 5.453]]}, "atoms_between_A": [["Cu", 3.166, 0.581, 3.291], ["Cu", 0.638, 0.583, 3.288], ["Cu", 3.167, 2.872, 4.374], ["Cu", 0.636, 2.872, 4.376], ["Cu", 4.431, 0.968, 5.443], ["Cu", 1.899, 0.967, 5.44], ["Cu", 1.899, 3.256, 6.524], ["Cu", -0.629, 3.255, 6.528], ["Cu", 3.162, 1.346, 7.596], ["Cu", 0.637, 1.339, 7.614], ["Cu", 0.623, 3.6, 8.672], ["Cu", 3.178, 3.595, 8.675], ["Cu", 1.875, 1.723, 9.8], ["Cu", 4.453, 1.692, 9.807], ["S", 1.898, 4.175, 10.826], ["Cu", -0.597, 3.951, 10.868], ["Cu", 3.206, 2.073, 12.116], ["Cu", 0.621, 2.026, 12.117], ["Cu", 1.903, 3.951, 13.225], ["Cu", -0.623, 3.951, 13.301], ["Cu", 1.908, 1.678, 14.287], ["Cu", 4.434, 1.683, 14.307], ["Cu", 3.157, 3.593, 15.401], ["Cu", 0.654, 3.593, 15.405], ["Cu", 0.641, 1.306, 16.466], ["Cu", 3.169, 1.313, 16.47], ["Cu", -0.624, 3.212, 17.543], ["Cu", 1.905, 3.211, 17.556], ["Cu", 1.904, 0.927, 18.626], ["Cu", 4.432, 0.925, 18.629], ["Cu", 0.637, 2.833, 19.698], ["Cu", 3.169, 2.832, 19.701], ["Cu", 0.639, 0.547, 20.782], ["Cu", 3.166, 0.546, 20.782]], "upper_crystal": {"fills_the_heights_above_A": 21.314, "vectors_A": [[2.5284, 0.0, 0.0], [-1.2642, 4.1928, 0.0], [-1.2642, 1.9058, 1.0781]], "atoms_A": [["Cu", 1.902, 3.215, 17.541]]}}, "run_times": ["r²SCAN relaxation between two leads, in our DFT code (29 atoms): 22 s on 16 vCPUs (AMD EPYC).", "r²SCAN relaxation of a bicrystal and its third vector, in our DFT code (176 atoms): 136 s on 32 vCPUs (AMD EPYC).", "r²SCAN relaxation of a bicrystal and its third vector, in our DFT code (176 atoms): 11 s on one H200.", "r²SCAN relaxation between two leads, in our DFT code, 3 runs (58 to 232 atoms): 63 to 947 s each on 32 vCPUs (AMD EPYC, Intel Xeon).", "r²SCAN transmission in our DFT code (360 atoms): 241 s on one H100.", "PBEsol transmission in our DFT code (360 atoms): 238 s on one H100.", "LAK transmission in our DFT code (360 atoms): 343 s on one H100.", "r²SCAN transmission in our DFT code (45 atoms): 321 s on 16 vCPUs (AMD EPYC).", "PBEsol transmission in our DFT code (45 atoms): 476 s on 16 vCPUs (Intel Xeon).", "LAK transmission in our DFT code (45 atoms): 633 s on 16 vCPUs (AMD EPYC).", "r²SCAN relaxation of a bicrystal and its third vector, in our DFT code, 4 runs (44 to 66 atoms): 45 to 91 s each on 16 vCPUs (AMD EPYC).", "r²SCAN transmission in our DFT code, 2 runs (90 to 135 atoms): 343 to 2,014 s each on 32 vCPUs (AMD EPYC, Intel Xeon).", "PBEsol transmission in our DFT code, 2 runs (90 to 135 atoms): 362 to 643 s each on 32 vCPUs (AMD EPYC).", "LAK transmission in our DFT code, 2 runs (90 to 135 atoms): 502 to 2,335 s each on 32 vCPUs (AMD EPYC, Intel Xeon)."]}